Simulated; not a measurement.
{"formula": "FeAu2", "space_group": "C2/m", "property": "altermagnetism and spin splitting", "method": {"name": "r²SCAN", "program": "dft", "known_error": "Its classing of a given order agreed with a second analysis for all 137 antiferromagnets in our tests, so it is as sure as the calculated order and structure."}, "notes": ["The values leave out spin–orbit coupling.", "The remaining notes are on the crystal's structure and ground state.", "r²SCAN puts the magnetic metals Cr, Fe and Co too low in energy beside many of their compounds, so one that has been made can seem unstable, most of all where that element is among its competing phases.", "r²SCAN can give a metal moments that are too large, or that the real one lacks, and can choose the wrong order."], "caution": "The crystal's structure or ground state is in some doubt; see the notes after the results.", "values": {"is_altermagnet": false, "largest_spin_moment_within_a_sphere_μB": 3.14}, "structure": {"cell": {"a": 9.449, "b": 2.955, "c": 7.405, "beta": 112.45}, "sites": [["Fe", "4i", 0.1857, 0, 0.0789], ["Au", "4i", 0.1663, 0, 0.5951], ["Au", "4i", 0.4947, 0, 0.7807]], "relaxed_in": "r²SCAN", "starting_structure": "a calculated one from the Alexandria database"}, "ground_state": {"method": "r²SCAN", "program": "dft", "energy_above_hull_meV_per_atom": 50, "magnetic_order": "antiferromagnetic", "kind_of_order_is_decided_in_this_method": false}, "notes_on_the_results": {"notes": ["In the calculated order, spins are parallel out to 5.91 Å, and opposed in all of the Fe–Fe pairs at 6.06 Å and in none at 6.48 Å. The real crystal's pattern can be another.", "It isn't an altermagnet, since a translation takes one spin's atoms to the other's, which makes the two spins' bands the same at every k-point. None of the orders that were searched is one.", "The remaining notes are on the crystal's structure and ground state.", "The magnetic order is undecided, since the lowest states are too close to rank with confidence."]}}